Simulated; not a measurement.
{"formula": "BaFeAsO", "space_group": "P4/nmm", "property": "electric field gradients and quadrupole couplings", "method": {"name": "r²SCAN", "program": "dft", "known_error": "In our tests on 74 crystals, none a known magnet or with a U, 83 quadrupole couplings lay typically 10% from the measured ones, but small ones can be far off, and in four salts with nearly degenerate d orbitals Fe's Mössbauer splittings were mostly 1.6 to 3 times too large."}, "notes": ["The gradients are for atoms at rest. Vzz is the tensor's principal value of largest size. A coupling is the size of eQVzz/h, for the isotope's tabulated quadrupole moment Q (Stone, IAEA, INDC(NDS)-0833, 2021).", "The remaining notes are on the crystal's structure and ground state.", "In square sheets of Fe in tetrahedra, r²SCAN gives moments that are too large, and often a gap. Real crystals with such sheets are mostly metals, with smaller moments or, as in FeSe and LiFeAs, no magnetic order.", "r²SCAN can give a metal moments that are too large, or that the real one lacks, and can choose the wrong order."], "caution": "Some of these results are doubtful; see the notes after them.", "values": {"sites": {"Ba": {"Vzz_1e21_V_per_m2": 4.46, "asymmetry": 0.02, "isotope": "137Ba", "quadrupole_coupling_size_MHz": 25.4, "highest_NQR_line_MHz": 12.7}, "Fe": {"Vzz_1e21_V_per_m2": 3.33, "asymmetry": 0.0}, "As": {"Vzz_1e21_V_per_m2": -4.17, "asymmetry": 0.01, "Vzz_axis": "along c", "isotope": "75As", "quadrupole_coupling_size_MHz": 31.4, "highest_NQR_line_MHz": 15.7}, "O": {"Vzz_1e21_V_per_m2": -0.97, "asymmetry": 0.0, "isotope": "17O", "quadrupole_coupling_size_MHz": 0.6, "highest_NQR_line_MHz": 0.18}}}, "structure": {"origin_choice": 2, "cell": {"a": 4.178, "c": 10.328}, "sites": [["Ba", "2c", 0.25, 0.25, 0.3687], ["Fe", "2a", 0.75, 0.25, 0], ["As", "2c", 0.25, 0.25, 0.8785], ["O", "2b", 0.75, 0.25, 0.5]], "relaxed_in": "r²SCAN", "starting_structure": "a calculated one from the Open Quantum Materials Database"}, "ground_state": {"method": "r²SCAN", "program": "dft", "energy_above_hull_meV_per_atom": 289, "magnetic_order": "ferrimagnetic"}, "notes_on_the_results": {"notes": ["By Löwdin's projections, As's p orbital along the axis of Vzz holds 1.37 electrons, and the two across it 1.31 each on average. These counts move charge from anions to cations, so they compare only between sites with like neighbours, and to about 0.03 electron. In our tests an imbalance of under 0.2 electron followed the gradient poorly.", "At Ba, Fe and O, a coarser mesh of k-points may change the gradient by up to a quarter, or by 0.04 × 10²¹ V/m² where it is small.", "The gradients are those of the magnetic state, whose order, uneven filling of the orbitals or slight distortion can give a site a gradient or an asymmetry that the structure's symmetry forbids. Where it makes a site's atoms differ, the largest is given. Vzz runs from −0.97 to −0.92 at O. An NQR line leaves out the hyperfine field of that order, which would split it."]}, "run_times": {"this_property": ["r²SCAN single point with electric field gradients, 2 runs (8 atoms, spin-polarised): 51 s (1,024 k-points) and 96 s (2,250 k-points) on 16 vCPUs (AMD EPYC).", "r²SCAN single point (8 atoms, 486 k-points, spin-polarised): 91 s on 4 vCPUs (AMD EPYC).", "Together these used 45 vCPU-minutes."]}}